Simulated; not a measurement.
{"formula": "BeS", "space_group": "R3m", "property": "electric field gradients and quadrupole couplings", "method": {"name": "r²SCAN", "program": "dft", "known_error": "In our tests on 74 crystals, 83 quadrupole couplings of various elements lay typically 10% from the measured ones, and within 25% four times in five, though small ones can be far off."}, "notes": ["The gradients are for atoms at rest. Vzz is the tensor's principal value of largest size. A coupling is the size of eQVzz/h, for the isotope's tabulated quadrupole moment Q (Stone, IAEA, INDC(NDS)-0833, 2021). A site's number counts its element's sites in the structure's order.", "The remaining notes are on the crystal's structure and ground state.", "The gap in r²SCAN is typically 20 to 30% too narrow, by our tests."], "values": {"sites": {"Be1": {"Vzz_1e21_V_per_m2": 0.0}, "Be2": {"Vzz_1e21_V_per_m2": 0.0}, "Be3": {"Vzz_1e21_V_per_m2": 0.0}, "Be4": {"Vzz_1e21_V_per_m2": 0.0}, "Be5": {"Vzz_1e21_V_per_m2": 0.0}, "Be6": {"Vzz_1e21_V_per_m2": 0.0}, "Be7": {"Vzz_1e21_V_per_m2": 0.0}, "Be8": {"Vzz_1e21_V_per_m2": 0.0}, "Be9": {"Vzz_1e21_V_per_m2": 0.0}, "Be10": {"Vzz_1e21_V_per_m2": 0.0}, "Be11": {"Vzz_1e21_V_per_m2": 0.0}, "Be12": {"Vzz_1e21_V_per_m2": 0.0}, "Be13": {"Vzz_1e21_V_per_m2": 0.0}, "Be14": {"Vzz_1e21_V_per_m2": 0.0}, "Be15": {"Vzz_1e21_V_per_m2": 0.0}, "Be16": {"Vzz_1e21_V_per_m2": 0.0}, "Be17": {"Vzz_1e21_V_per_m2": 0.0}, "Be18": {"Vzz_1e21_V_per_m2": 0.0}, "Be19": {"Vzz_1e21_V_per_m2": 0.0}, "Be20": {"Vzz_1e21_V_per_m2": 0.0}, "S1": {"Vzz_1e21_V_per_m2": 0.0}, "S2": {"Vzz_1e21_V_per_m2": 0.032, "asymmetry": 0.0, "Vzz_axis": "along c (towards a neighbouring Be)", "isotope": "33S", "quadrupole_coupling_size_MHz": 0.054, "highest_NQR_line_MHz": 0.027}, "S3": {"Vzz_1e21_V_per_m2": 0.033, "asymmetry": 0.0, "Vzz_axis": "along c (towards a neighbouring Be)", "isotope": "33S", "quadrupole_coupling_size_MHz": 0.055, "highest_NQR_line_MHz": 0.028}, "S4": {"Vzz_1e21_V_per_m2": 0.007, "asymmetry": 0.0, "Vzz_axis": "along c (towards a neighbouring Be)", "isotope": "33S", "quadrupole_coupling_size_MHz": 0.011, "highest_NQR_line_MHz": 0.006}, "S5": {"Vzz_1e21_V_per_m2": 0.009, "asymmetry": 0.0, "Vzz_axis": "along c (towards a neighbouring Be)", "isotope": "33S", "quadrupole_coupling_size_MHz": 0.015, "highest_NQR_line_MHz": 0.008}, "S6": {"Vzz_1e21_V_per_m2": 0.009, "asymmetry": 0.0, "Vzz_axis": "along c (towards a neighbouring Be)", "isotope": "33S", "quadrupole_coupling_size_MHz": 0.015, "highest_NQR_line_MHz": 0.008}, "S7": {"Vzz_1e21_V_per_m2": 0.008, "asymmetry": 0.0, "Vzz_axis": "along c (towards a neighbouring Be)", "isotope": "33S", "quadrupole_coupling_size_MHz": 0.013, "highest_NQR_line_MHz": 0.006}, "S8": {"Vzz_1e21_V_per_m2": 0.01, "asymmetry": 0.0, "Vzz_axis": "along c (towards a neighbouring Be)", "isotope": "33S", "quadrupole_coupling_size_MHz": 0.017, "highest_NQR_line_MHz": 0.008}, "S9": {"Vzz_1e21_V_per_m2": 0.37, "asymmetry": 0.0, "Vzz_axis": "along c (towards a neighbouring Be)", "isotope": "33S", "quadrupole_coupling_size_MHz": 0.613, "highest_NQR_line_MHz": 0.306}, "S10": {"Vzz_1e21_V_per_m2": 0.007, "asymmetry": 0.0, "Vzz_axis": "along c (towards a neighbouring Be)", "isotope": "33S", "quadrupole_coupling_size_MHz": 0.011, "highest_NQR_line_MHz": 0.006}, "S11": {"Vzz_1e21_V_per_m2": 0.009, "asymmetry": 0.0, "Vzz_axis": "along c (towards a neighbouring Be)", "isotope": "33S", "quadrupole_coupling_size_MHz": 0.015, "highest_NQR_line_MHz": 0.007}, "S12": {"Vzz_1e21_V_per_m2": 0.009, "asymmetry": 0.0, "Vzz_axis": "along c (towards a neighbouring Be)", "isotope": "33S", "quadrupole_coupling_size_MHz": 0.015, "highest_NQR_line_MHz": 0.008}, "S13": {"Vzz_1e21_V_per_m2": 0.008, "asymmetry": 0.0, "Vzz_axis": "along c (towards a neighbouring Be)", "isotope": "33S", "quadrupole_coupling_size_MHz": 0.014, "highest_NQR_line_MHz": 0.007}, "S14": {"Vzz_1e21_V_per_m2": 0.008, "asymmetry": 0.0, "Vzz_axis": "along c (towards a neighbouring Be)", "isotope": "33S", "quadrupole_coupling_size_MHz": 0.013, "highest_NQR_line_MHz": 0.007}, "S15": {"Vzz_1e21_V_per_m2": 0.37, "asymmetry": 0.0, "Vzz_axis": "along c (towards a neighbouring Be)", "isotope": "33S", "quadrupole_coupling_size_MHz": 0.614, "highest_NQR_line_MHz": 0.307}, "S16": {"Vzz_1e21_V_per_m2": 0.009, "asymmetry": 0.0, "Vzz_axis": "along c (towards a neighbouring Be)", "isotope": "33S", "quadrupole_coupling_size_MHz": 0.015, "highest_NQR_line_MHz": 0.007}, "S17": {"Vzz_1e21_V_per_m2": 0.008, "asymmetry": 0.0, "Vzz_axis": "along c (towards a neighbouring Be)", "isotope": "33S", "quadrupole_coupling_size_MHz": 0.013, "highest_NQR_line_MHz": 0.006}, "S18": {"Vzz_1e21_V_per_m2": 0.009, "asymmetry": 0.0, "Vzz_axis": "along c (towards a neighbouring Be)", "isotope": "33S", "quadrupole_coupling_size_MHz": 0.015, "highest_NQR_line_MHz": 0.008}, "S19": {"Vzz_1e21_V_per_m2": 0.009, "asymmetry": 0.0, "Vzz_axis": "along c (towards a neighbouring Be)", "isotope": "33S", "quadrupole_coupling_size_MHz": 0.015, "highest_NQR_line_MHz": 0.007}, "S20": {"Vzz_1e21_V_per_m2": 0.008, "asymmetry": 0.0, "Vzz_axis": "along c (towards a neighbouring Be)", "isotope": "33S", "quadrupole_coupling_size_MHz": 0.013, "highest_NQR_line_MHz": 0.006}}}, "structure": {"cell": {"a": 3.442, "c": 168.762}, "sites": [["Be", "3a", 0, 0, 0], ["Be", "3a", 0, 0, 0.0334], ["Be", "3a", 0, 0, 0.0668], ["Be", "3a", 0, 0, 0.1168], ["Be", "3a", 0, 0, 0.1668], ["Be", "3a", 0, 0, 0.2167], ["Be", "3a", 0, 0, 0.2667], ["Be", "3a", 0, 0, 0.3167], ["Be", "3a", 0, 0, 0.3834], ["Be", "3a", 0, 0, 0.4335], ["Be", "3a", 0, 0, 0.4834], ["Be", "3a", 0, 0, 0.5334], ["Be", "3a", 0, 0, 0.5834], ["Be", "3a", 0, 0, 0.6334], ["Be", "3a", 0, 0, 0.6834], ["Be", "3a", 0, 0, 0.7501], ["Be", "3a", 0, 0, 0.8001], ["Be", "3a", 0, 0, 0.8501], ["Be", "3a", 0, 0, 0.9001], ["Be", "3a", 0, 0, 0.95], ["S", "3a", 0, 0, 0.0125], ["S", "3a", 0, 0, 0.0459], ["S", "3a", 0, 0, 0.0793], ["S", "3a", 0, 0, 0.1293], ["S", "3a", 0, 0, 0.1793], ["S", "3a", 0, 0, 0.2292], ["S", "3a", 0, 0, 0.2792], ["S", "3a", 0, 0, 0.3292], ["S", "3a", 0, 0, 0.396], ["S", "3a", 0, 0, 0.446], ["S", "3a", 0, 0, 0.4959], ["S", "3a", 0, 0, 0.5459], ["S", "3a", 0, 0, 0.5959], ["S", "3a", 0, 0, 0.6458], ["S", "3a", 0, 0, 0.6959], ["S", "3a", 0, 0, 0.7626], ["S", "3a", 0, 0, 0.8126], ["S", "3a", 0, 0, 0.8626], ["S", "3a", 0, 0, 0.9125], ["S", "3a", 0, 0, 0.9625]], "relaxed_in": "r²SCAN", "starting_structure": "a guess, made by putting other elements into another crystal's structure, and relaxing or resizing it with learned potentials"}, "ground_state": {"method": "r²SCAN", "program": "dft", "energy_above_hull_meV_per_atom": 0, "magnetic_order": "none"}, "notes_on_the_results": {"notes": ["By Löwdin's projections, S15's p orbital along the axis of Vzz holds 1.49 electrons, and the two across it 1.49 each on average; S3's p orbital along the axis of Vzz holds 1.49 electrons, and the two across it 1.49 each on average; S9's p orbital along the axis of Vzz holds 1.49 electrons, and the two across it 1.49 each on average. These counts move charge from anions to cations, so they compare only between sites with like neighbours, and to about 0.03 electron. In our tests an imbalance of under 0.2 electron followed the gradient poorly.", "At Be1, Be2, Be3, Be4, Be5, Be6, Be7, Be8, Be9, Be10, Be11, Be12, Be13, Be14, Be15, Be16, Be17, Be18, Be19, Be20 and S1, Vzz is under 0.005 in size, and is counted as zero."]}, "run_times": {"this_property": ["r²SCAN single point with electric field gradients (40 atoms, 121 k-points): 18 s on 16 vCPUs (AMD EPYC).", "r²SCAN single point (40 atoms, 121 k-points): 29 s on 16 vCPUs (AMD EPYC).", "Together these used 13 vCPU-minutes."]}}